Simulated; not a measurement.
{"formula": "RbNbO(AsO4)Cl", "space_group": "P4/nmm", "property": "lattice thermal conductivity", "of": {"temperature_K": 600}, "method": {"name": "the phonons' Boltzmann equation with three-phonon, four-phonon and isotope scattering, and wave-like tunnelling between branches, on forces from r²SCAN", "program": "The DFT code, phono3py 4.13 and FourPhonon 1.3, with our own scripts for the force constants", "known_error": "In our tests near 300 K, some in PBEsol, crystals that were too anharmonic for this method or had imaginary modes came out at 0.3 to 4 times the measured value."}, "notes": ["The crystal is taken as perfectly ordered, and any mixing of its elements on one kind of site, as in a solid solution, would usually lower the conductivity, and greatly if their masses differ widely.", "An element's sites are numbered in the order in which the structure lists them.", "Wavevectors q are in the reciprocal axes of the conventional cell.", "The remaining notes are on the crystal's structure and ground state.", "In a wide-gap oxide of Ti, V, Nb, Ta, Mo or W, the gap in r²SCAN is typically 0 to 15% below the measured edge of absorption, by our tests."], "caution": "Some of these results are doubtful; see the notes after them.", "structure": {"origin_choice": 2, "cell": {"a": 6.685, "c": 7.773}, "sites": [["Rb", "2a", 0.75, 0.25, 0], ["Nb", "2c", 0.25, 0.25, 0.4003], ["As", "2b", 0.75, 0.25, 0.5], ["O", "2c", 0.25, 0.25, 0.6199], ["O", "8i", 0.25, 0.5523, 0.3658], ["Cl", "2c", 0.25, 0.25, 0.0556]], "relaxed_in": "r²SCAN", "starting_structure": "a calculated one from the Materials Project"}, "values": {"conductivity_W_per_m_K": null}, "ground_state": {"method": "r²SCAN", "program": "dft", "energy_above_hull_meV_per_atom": 10, "magnetic_order": "none"}, "notes_on_the_results": {"notes": ["The conductivity isn't settled, since the calculation gives its phonons a mean width of 23.4% of their frequencies, counting none as over 100%, which is too wide for the method, whose limit is 8%. That width may be the method's error, since the crystal has stiff bonds, with phonons up to 1018 cm⁻¹, and where such bonds swing, as in a molecular ion, this method can overstate four-phonon scattering. Without four-phonon scattering, whose calculated rates are unsure once they are so high, the mean width would be 6.6%. The fitted force constants give no imaginary phonon.", "The solution itself came to 0.87 W/(m K), as a mean over directions. That and the figures below may be far off, and count as no values. In our tests, crystals that were too anharmonic mostly came out at 0.4 to 0.9 times their measured conductivities, but CuI at 4 times. The force constants were fitted to the forces in 66 randomly displaced supercells, with Born charges found by perturbation theory with r²SCAN.", "By direction, the solution came to 1.02 W/(m K) in the plane of a and b, and 0.57 along c.", "The heat capacity is 1.97 MJ/(m³ K). In displacements as large as classical thermal motion's, the cubic forces are 23% of the harmonic ones. The strongest bonds set that figure, which says little of a loosely held atom. Over all the modes, most of which carry little heat, the phonons' widths are on average 23.4% of their frequencies, and would be 6.6% without four-phonon scattering. Four-phonon collisions make 53% of the scattering of those that carry the heat.", "Half of the heat is carried by phonons below 111 cm⁻¹, and nine tenths below 412, in a spectrum that reaches 1018 and whose widest gap runs from 556 to 785. Half is carried by free paths of over 0.66 nm, in modes that hold 5.9% of the heat capacity. Half is carried by phonons that are faster than 2.3 km/s, and half by those that live longer than 0.27 ps. These medians follow whichever modes still carry the heat, so more scattering can raise them.", "By frequency, in steps of 100 cm⁻¹ from zero, the shares of the heat are 48, 14, 12, 15, 3, 1, 0, 0 and 6%. By branch, counted from the lowest at each wavevector, the first 6 carry 8, 12, 9, 3, 2 and 1%, and the other 48 together 65%.", "These are the 8 modes with the largest shares of the heat on this mesh of 343 wavevectors, each with its number of equivalent wavevectors, its frequency, speed and lifetime, and their joint share: branch 2 at q = (1/7, 0, 0), ×4, 18 cm⁻¹, 2.3 km/s, 16 ps, 7.4%; branch 3 at q = (1/7, 0, 1/7), ×8, 41 cm⁻¹, 3.4 km/s, 1.7 ps, 2.7%; branch 3 at q = (1/7, 0, 0), ×4, 41 cm⁻¹, 3.6 km/s, 1.9 ps, 2.0%; branch 49 at q = (1/7, 0, 1/7), ×8, 850 cm⁻¹, 12 km/s, 0.17 ps, 1.6%; branch 1 at q = (1/7, 0, 1/7), ×8, 18 cm⁻¹, 2.2 km/s, 2.1 ps, 1.4%; branch 2 at q = (1/7, 0, 1/7), ×8, 20 cm⁻¹, 2.9 km/s, 1.0 ps, 1.2%; branch 3 at q = (0, 0, 1/7), ×2, 20 cm⁻¹, 3.2 km/s, 3.4 ps, 1.1%; branch 4 at q = (1/7, 0, 3/7), ×8, 51 cm⁻¹, 3.9 km/s, 0.71 ps, 1.0%. The modes nearest Γ also stand for the longer waves that the mesh misses, so their shares, and those of the lowest frequencies, depend on the mesh. The four-phonon rates are sampled at random, so the lifetime and share of a mode that is scattered mostly that way can be far off.", "It would be 75% higher without four-phonon scattering, the same with one isotope of each element, and the same by relaxation times. Tunnelling between modes gives 63% of it, or 0.54 W/(m K), which is left out of the shares of the heat above. Our own correction for the longest sound waves, which phono3py's mesh samples poorly, gives 3% of the conductivity. In grains of 100 nm, whose walls scatter every phonon, it is 0.86 W/(m K), or 99% as much. That includes 0.54 W/(m K) of tunnelling, which was calculated again with the walls' scattering added to the modes' widths. Of the heat in those grains, tunnelling aside, half is carried below 141 cm⁻¹ and nine tenths below 415, and the lowest three branches carry 26%. With tunnelling, the conductivity within such a grain is 1.00 W/(m K) along a, 1.00 along b and 0.56 along c. Tunnelling isn't calculated again for the mean values without four-phonon scattering and with one isotope of each element, but is held at 0.54 W/(m K).", "By the fitted force constants, the lowest optical mode at Γ is 51 cm⁻¹, moving the atoms mostly perpendicular to c, with 100% of its kinetic energy on O (100% on O2); and the lowest mode of the waves that double the cell, at Z, is 15 cm⁻¹, moving the atoms mostly perpendicular to c, with 33% of its kinetic energy on Nb, 28% on O (20% on O2) and 23% on As. Under 40 cm⁻¹ the fit can be off by tens of cm⁻¹, and can hide a weak instability. A mode can be low because its atoms are heavy, so these shares needn't show which atom is held most loosely.", "At 600 K its phonons are strongly damped. Heat then also shifts their frequencies, which is left out, and can change the value by a third or more. The widths and the four-phonon share may be too high, and the conductivity too low, since the crystal has stiff bonds, with phonons up to 1018 cm⁻¹, and where such bonds swing, as in a molecular ion, this method can overstate four-phonon scattering.", "In its harmonic spectrum, by frozen waves, a mode at Γ or on the zone's boundary is too soft, beside the calculation's noise, to be sure of its frequency or that it's real."]}, "run_times": {"this_property": ["Drawing of randomly displaced supercells: 2 s on 4 vCPUs (Intel Xeon).", "r²SCAN single point, 52 runs: from 8 s (90 atoms, 2 k-points) to 24 s (90 atoms, 2×2×2 k-mesh) on 16 vCPUs, summing to 10 min.", "r²SCAN single point, 18 runs: from 20 s (54 atoms, 4 k-points) to 24 s (72 atoms, 2 k-points) on 4 vCPUs (AMD EPYC), summing to 6.5 min.", "r²SCAN DFPT permittivity and Born charges with their ground state (18 atoms, 36 k-points, further k-points of its own for the field's response): 15 s on 16 vCPUs (AMD EPYC).", "phono3py and FourPhonon, phonon Boltzmann transport with three-phonon scattering and randomly sampled four-phonon processes, after a fit of force constants to given forces (18 atoms, 343 three-phonon q-points): 2.1 min on 16 vCPUs (AMD EPYC).", "Together these used 3.7 vCPU-hours."]}}